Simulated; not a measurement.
{"material": "amorphous Si₅₃Ba₃₈Y₉ oxide", "family": "silicate glasses and oxynitrides", "design": {"base": "Si", "second": "Y", "second_percent": 9, "third": "Ba", "third_percent": 38, "fourth": null, "fourth_percent": 0, "nitrogen": 0}, "nominal_atomic_percent": {"Ba": 14.76, "O": 61.17, "Si": 20.58, "Y": 3.5}, "method": "One cell of this glass, which learned potentials quenched from the melt and DFT then relaxed. One cell's values scatter about the glass's. Springs kept the hot anions from pairing. So fast a quench leaves more disorder than a real glass has, and the composition may really crystallise or unmix. VASP then calculated the cells in r²SCAN+rVV10 at one k-point, without spin. A cell counts as relaxed if no force is over 0.15 eV/Å. A learned potential proposes how the ions follow a strain or a field, and directions in which it slides are pinned. That can leave one cell's modulus a fifth too high. The moduli are Voigt's averages, an upper bound. Neighbours are counted within 1.32 times the cation's usual distance to its three nearest anions, and their means are over the cations. The mean bond length averages each kind of bond's median. The formation energy is from the elements' crystals and molecules, whose runs had their own cutoff and k-meshes, with no correction. The electrons' responses are plain r²SCAN's. The spectrum is of independent electrons on a finer mesh, with the empty bands raised by HSE06's shift. Tauc's line is fitted where α is 30,000 to 200,000 per cm, and no gap is given where it ends well below the cells' lowest transitions. The index is at 633 nm, from ε∞ in a finite field, with that spectrum's dispersion.", "check_against_measurements": {"summary": "Against measurements on dense films and bulk glasses of oxides and oxynitrides, this method's mean error, and its root-mean-square error in a change, were: density 1% low and 5% (45 cases); Young's modulus 18% low and 21% (29 cases); index 1% high and 3% (34 cases); dielectric constant κ 3% low and 37% (76 cases); Tauc gap 13% low and 23% (31 cases, and 1 with no value). Over amorphous materials of all sorts, they were 1% high and 2% for 50 bond lengths, and 1% high and 13% for 53 coordination numbers. No formation energy or thermal conductivity was compared.", "properties": {"density": {"bar": "met", "least_change_taken_as_resolved": "12%"}, "Young's modulus": {"bar": "missed, with an error in a change of 21% (23% among films), against a bar of 11% and 64% for predicting no change", "least_change_taken_as_resolved": "26%"}, "refractive index": {"bar": "missed, with an error in a change of 4.1% among films, against a bar of 3.5% and 19% for predicting no change", "least_change_taken_as_resolved": "7%"}, "dielectric constant κ": {"bar": "missed, with an error in a change of 37% (45% among films), against a bar of 15% and 90% for predicting no change", "least_change_taken_as_resolved": "57%"}, "Tauc gap": {"bar": "missed, with an error in a change of 23%, against a bar of 9% and 39% for predicting no change", "least_change_taken_as_resolved": "26%"}, "mean bond length": {"bar": "missed, with an error in a change of 2.7% among films, against a bar of 2% and 22% for predicting no change", "least_change_taken_as_resolved": "4%"}, "mean coordination number": {"bar": "missed, with an error in a change of 13% (15% among films), against a bar of 10% and 69% for predicting no change", "least_change_taken_as_resolved": "17%"}}}, "atoms_in_the_cell": {"Ba": 15, "O": 63, "Si": 21, "Y": 4}, "density_g_per_cm3": 4.104, "youngs_modulus_gpa": 61.605, "mean_coordination": 5.825, "mean_bond_length_angstrom": 2.341, "formation_energy_ev_per_atom": -3.248, "bulk_modulus_gpa": 41.592, "shear_modulus_gpa": 24.58, "failures": [], "structure_from_the_learned_potential": {"cubic_cell_side_angstrom": 11.8, "positions_angstrom": {"Ba": [[10.916, 0.558, 3.638], [2.579, 10.987, 2.008], [2.653, 1.898, 10.719], [8.643, 2.905, 0.214], [6.116, 6.435, 7.804], [8.002, 6.666, 2.713], [6.059, 9.631, 1.467], [2.248, 9.864, 9.537], [3.772, 1.082, 4.936], [10.123, 7.29, 9.745], [5.773, 10.845, 8.18], [0.066, 5.333, 1.201], [9.706, 0.454, 7.746], [4.457, 4.064, 1.586], [2.125, 5.628, 9.726]], "O": [[3.72, 8.255, 0.217], [0.713, 7.439, 11.259], [11.26, 5.021, 10.294], [11.029, 3.748, 5.053], [2.689, 5.993, 1.329], [3.041, 1.903, 2.543], [10.245, 11.095, 1.414], [3.41, 4.785, 7.085], [1.907, 6.813, 6.806], [8.629, 5.02, 7.577], [0.775, 0.277, 9.518], [6.165, 8.814, 6.788], [6.313, 0.243, 5.614], [1.734, 4.943, 4.939], [1.572, 8.404, 1.733], [6.921, 11.307, 11.143], [10.792, 8.506, 1.068], [8.191, 10.548, 8.929], [5.157, 3.13, 6.07], [0.854, 3.177, 8.98], [5.11, 9.23, 10.076], [1.456, 2.413, 5.675], [9.355, 0.435, 10.593], [3.856, 7.968, 2.804], [9.857, 2.953, 2.6], [2.486, 11.238, 6.945], [4.373, 0.084, 11.519], [10.219, 5.557, 3.464], [8.499, 5.878, 0.36], [3.915, 6.54, 5.126], [0.018, 11.722, 6.388], [6.369, 1.334, 1.088], [7.416, 11.774, 3.134], [5.912, 8.221, 4.223], [3.452, 2.159, 7.908], [7.588, 6.646, 9.772], [1.608, 11.108, 4.377], [5.519, 5.885, 3.095], [7.837, 9.894, 4.985], [5.403, 3.934, 8.535], [5.989, 2.237, 3.474], [6.342, 4.684, 11.373], [9.04, 9.689, 11.311], [7.975, 7.291, 5.526], [11.062, 7.114, 6.699], [8.426, 9.096, 2.013], [8.509, 4.108, 4.669], [0.813, 3.177, 3.186], [4.254, 3.675, 10.726], [4.346, 6.737, 9.795], [1.812, 3.459, 0.785], [0.92, 9.17, 6.098], [6.067, 1.912, 10.398], [10.018, 3.103, 8.823], [0.68, 8.204, 8.595], [8.008, 2.41, 7.385], [11.141, 2.534, 11.143], [6.105, 7.265, 0.006], [7.58, 3.68, 9.665], [8.807, 0.635, 5.201], [0.799, 1.076, 1.453], [4.916, 11.601, 2.773], [0.817, 10.142, 11.724]], "Si": [[4.784, 7.068, 3.833], [0.516, 8.649, 0.471], [1.631, 2.394, 1.967], [6.986, 8.579, 5.453], [7.21, 6.105, 11.219], [6.103, 0.873, 2.659], [9.886, 3.993, 3.793], [11.294, 3.476, 9.826], [1.273, 10.764, 5.921], [8.391, 10.949, 10.463], [5.829, 0.705, 11.453], [8.505, 3.599, 8.35], [0.643, 7.868, 7.035], [5.805, 3.593, 10.14], [2.951, 7.528, 1.492], [2.739, 5.747, 5.938], [4.333, 3.412, 7.412], [4.855, 7.843, 10.814], [7.575, 11.483, 4.766], [0.856, 3.564, 4.774], [9.599, 9.656, 1.102]], "Y": [[11.405, 0.317, 11.44], [1.359, 1.378, 7.657], [7.136, 2.514, 5.404], [9.582, 5.88, 5.863]]}}, "structure_relaxed_by_dft": {"cubic_cell_side_angstrom": 11.753, "positions_angstrom": {"Ba": [[10.917, 0.53, 3.62], [2.595, 10.956, 1.939], [2.658, 1.836, 10.674], [8.631, 2.85, 0.216], [6.061, 6.446, 7.787], [7.911, 6.575, 2.73], [6.082, 9.572, 1.543], [2.25, 9.77, 9.452], [3.762, 1.079, 4.891], [10.111, 7.298, 9.707], [5.716, 10.885, 8.123], [11.742, 5.347, 1.166], [9.69, 0.369, 7.715], [4.461, 4.053, 1.605], [2.234, 5.429, 9.943]], "O": [[3.781, 8.273, 0.277], [0.844, 7.466, 11.079], [11.206, 5.002, 10.237], [10.998, 3.723, 5.027], [2.705, 5.968, 1.243], [3.044, 1.922, 2.459], [10.248, 10.98, 1.394], [3.369, 4.798, 7.149], [1.878, 6.881, 6.974], [8.459, 4.896, 7.47], [0.789, 0.278, 9.467], [6.133, 8.835, 6.775], [6.305, 0.259, 5.568], [1.675, 5.028, 5.043], [1.555, 8.352, 1.696], [6.881, 11.245, 11.137], [10.774, 8.4, 0.919], [8.114, 10.475, 8.889], [5.101, 3.156, 6.033], [0.855, 3.149, 8.923], [5.142, 9.213, 10.034], [1.499, 2.437, 5.631], [9.311, 0.385, 10.549], [3.781, 7.914, 2.853], [9.893, 2.932, 2.558], [2.493, 11.154, 6.89], [4.326, 0.028, 11.528], [10.184, 5.541, 3.434], [8.498, 5.791, 0.393], [3.86, 6.612, 5.242], [0.04, 11.671, 6.315], [6.32, 1.36, 1.069], [7.423, 11.745, 3.091], [5.865, 8.22, 4.216], [3.455, 2.138, 7.899], [7.592, 6.57, 9.737], [1.646, 11.104, 4.307], [5.436, 5.833, 3.213], [7.825, 9.862, 4.944], [5.399, 3.925, 8.504], [5.993, 2.258, 3.463], [6.319, 4.644, 11.345], [8.949, 9.599, 11.278], [7.915, 7.26, 5.519], [11.014, 7.036, 6.63], [8.454, 8.978, 2.05], [8.476, 4.067, 4.601], [0.902, 3.304, 3.158], [4.22, 3.672, 10.685], [4.347, 6.721, 9.81], [1.773, 3.48, 0.705], [0.915, 9.106, 5.911], [5.946, 1.852, 10.32], [9.971, 3.086, 8.741], [0.39, 8.516, 8.449], [7.917, 2.269, 7.409], [11.079, 2.506, 11.066], [6.139, 7.235, 0.036], [7.546, 3.593, 9.663], [8.812, 0.649, 5.172], [0.772, 1.117, 1.453], [4.918, 11.566, 2.779], [0.854, 10.128, 11.656]], "Si": [[4.716, 7.059, 3.907], [0.564, 8.615, 0.391], [1.622, 2.442, 1.922], [6.951, 8.571, 5.441], [7.215, 6.049, 11.193], [6.099, 0.892, 2.645], [9.876, 3.97, 3.757], [11.241, 3.459, 9.754], [1.291, 10.706, 5.838], [8.324, 10.864, 10.424], [5.775, 0.674, 11.418], [8.425, 3.507, 8.313], [0.56, 7.919, 6.979], [5.783, 3.559, 10.104], [2.954, 7.498, 1.488], [2.682, 5.815, 6.059], [4.303, 3.419, 7.399], [4.887, 7.842, 10.803], [7.581, 11.456, 4.731], [0.882, 3.613, 4.768], [9.581, 9.548, 1.085]], "Y": [[11.359, 0.308, 11.388], [1.359, 1.365, 7.605], [7.101, 2.528, 5.415], [9.504, 5.829, 5.845]]}}, "run_times": ["melt and quench on the learned potential PET-MAD-S 1.6 (with VASP's single points, to correct its pressure), 6 runs (98 to 103 atoms): 4,387 to 6,146 s each on 4 vCPUs (AMD EPYC, Intel Xeon).", "r²SCAN+rVV10 relaxation in VASP, 6 runs (98 to 103 atoms): 781 to 2,326 s each on 16 vCPUs (AMD EPYC, Intel Xeon).", "r²SCAN response to a field in VASP, 4 runs (98 to 103 atoms): 1,002 to 2,600 s each on 16 vCPUs (AMD EPYC, Intel Xeon).", "r²SCAN+rVV10 force constants in VASP, 4 runs (98 to 103 atoms): 549 to 918 s each on 16 vCPUs (AMD EPYC).", "r²SCAN+rVV10 elastic constants in VASP, 5 runs (98 to 103 atoms): 1,141 to 1,576 s each on 16 vCPUs (AMD EPYC).", "HSE06 levels in VASP, 4 runs (98 to 103 atoms): 192 to 319 s each on 16 vCPUs (AMD EPYC, Intel Xeon).", "r²SCAN optical spectrum in VASP, 4 runs (98 to 103 atoms): 652 to 1,173 s each on 16 vCPUs (AMD EPYC).", "r²SCAN+rVV10 elastic constants in VASP, with no result: 1,706 s on 16 vCPUs (AMD EPYC)."]}